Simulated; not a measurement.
{"material": "amorphous Nd₀.₉La₀.₁O₁.₅ on 4H-SiC", "family": "amorphous insulators on GaN and silicon carbide", "design": {"channel": "4H-SiC", "host": "Nd", "guest": "La", "share": 0.1, "nitrogen": 0}, "what": "one cell of amorphous Nd₀.₉La₀.₁O₁.₅", "formula": "La4Nd34O57", "method": "Quenched from the melt with the learned potential PET-MAD, which also gave the vibrations, and relaxed with its cell in r²SCAN (our DFT code). The gap with vibrations is from one snapshot, so its difference from the gap at rest is noisy. A gap is at Γ. It passes over one filled level for every 20 anions, and up to as many empty ones that are spread over fewer than ten atoms. The optical permittivity is from r²SCAN in VASP.", "check_against_measurements": {"summary": "Barriers for holes were compared with 18 photoemission values from three groups, mostly of simple oxides on GaN. A change of insulator within one group's values was 0.63 eV off, against 1.03 eV for predicting no change, but among the metal oxides alone it was hardly better than predicting no change. Barriers for electrons failed the same check (1.6 eV off, no better than no change), and oxynitrides, the interface's own dipole and the other properties are unchecked.", "properties": {"barrier for holes": {"bar": "missed, with an error in a change of 0.63 eV, where 0.5 was allowed and predicting no change gives 1.03", "least_change_taken_as_resolved": "0.65 eV"}}, "failed": {"barrier for electrons": "an error in a change of 1.63 eV, against a bar of 0.50 and 1.60 for predicting no change"}}, "known_limit": "Against 12 measured cases on GaN and SiC, ten of this method's conduction edges were within about 0.8 eV, as often high as low. MgO's was about 3 eV too low, and that of an oxide of Al and Ti 1.5 eV too high. So a change in the barrier for electrons between insulators was no better than predicting none. Where our DFT code holds a lanthanide's 4f shell in the core, it uses pslibrary's PAW files with an added f projector. That projector was set by agreement with VASP, so a repeat in VASP isn't wholly independent.", "caveats": ["The learned potential treated Nd as La. DFT has Nd with its 4f shell in the core, so the edges leave out any 4f levels.", "By our own rule, a cell is partly crystallised if its cations' strongest Bragg peak is over half a perfect crystal's. Glassy ones have 0.15 to 0.4 of it, and some lie between.", "The hybrid's gaps of these glasses can miss those of real films by about 2 eV either way. Silica's is 9.9 eV against a measured 8.9 (Afanas'ev and Stesmans, 2000), and MgO's barriers on GaN are 2.3 eV for holes and 0.1 for electrons, against a measured 1.2 and 2.8 (Supardan and colleagues, 2019)."], "quench_ps": 13.8, "partly_crystallised": true, "density_g_cm3": 6.559, "optical_permittivity_zz": 4.202, "gap_ev": {"r2scan": 3.666, "hse06": 4.638, "dielectric_dependent_pbe0": 5.274, "dielectric_dependent_pbe0_with_vibrations": 4.957}, "cations": {"La": {"anions_around": 6.5, "median_bond_angstrom": 2.407}, "Nd": {"anions_around": 6.471, "median_bond_angstrom": 2.42}}, "largest_force_left_ev_angstrom": 0.166, "structure_from_learned_potential": {"lattice_angstrom": [[12.027, 0.0, 0.0], [0.0, 12.027, 0.0], [0.0, 0.0, 12.027]], "sites_fractional": [["O", 0.6599, 0.5022, 0.7885], ["O", 0.4312, 0.2765, 0.5374], ["Nd", 0.0402, 0.6486, 0.9173], ["Nd", 0.1732, 0.8847, 0.0844], ["Nd", 0.2904, 0.8663, 0.3718], ["O", 0.2202, 0.7141, 0.9734], ["Nd", 0.8167, 0.6518, 0.4099], ["O", 0.3928, 0.3961, 0.7761], ["Nd", 0.8162, 0.1051, 0.654], ["Nd", 0.079, 0.5497, 0.5008], ["Nd", 0.6969, 0.1426, 0.1788], ["La", 0.9119, 0.9229, 0.1541], ["O", 0.9393, 0.6999, 0.5489], ["O", 0.8659, 0.0611, 0.2753], ["Nd", 0.3534, 0.6149, 0.1446], ["Nd", 0.5959, 0.0803, 0.8889], ["Nd", 0.5855, 0.6502, 0.9127], ["O", 0.1912, 0.7135, 0.4785], ["O", 0.4719, 0.9767, 0.7668], ["O", 0.6401, 0.2791, 0.0442], ["O", 0.2221, 0.89, 0.7276], ["Nd", 0.8187, 0.6075, 0.6971], ["Nd", 0.3619, 0.8554, 0.8757], ["O", 0.9567, 0.0009, 0.7621], ["O", 0.7016, 0.7516, 0.7788], ["La", 0.7956, 0.6501, 0.1253], ["O", 0.525, 0.0408, 0.0696], ["O", 0.939, 0.5016, 0.3596], ["Nd", 0.0363, 0.8582, 0.6178], ["O", 0.7058, 0.5241, 0.5331], ["O", 0.4498, 0.498, 0.273], ["La", 0.024, 0.382, 0.7743], ["Nd", 0.1572, 0.3272, 0.0552], ["Nd", 0.8148, 0.3648, 0.4834], ["Nd", 0.7492, 0.3817, 0.906], ["O", 0.9438, 0.301, 0.0768], ["Nd", 0.1412, 0.0564, 0.8267], ["O", 0.6953, 0.7762, 0.0322], ["O", 0.6584, 0.0172, 0.5476], ["Nd", 0.9698, 0.3296, 0.2668], ["Nd", 0.8329, 0.8705, 0.8755], ["Nd", 0.298, 0.5481, 0.8529], ["Nd", 0.5409, 0.8629, 0.1585], ["O", 0.2024, 0.4063, 0.4593], ["O", 0.6187, 0.0096, 0.2932], ["O", 0.7764, 0.0349, 0.0243], ["O", 0.9021, 0.5113, 0.8542], ["O", 0.0249, 0.9919, 0.0009], ["O", 0.6863, 0.5193, 0.0366], ["O", 0.3745, 0.0481, 0.4069], ["O", 0.939, 0.4581, 0.616], ["O", 0.1856, 0.5245, 0.6851], ["O", 0.5005, 0.2403, 0.2647], ["Nd", 0.5946, 0.8638, 0.6489], ["Nd", 0.7594, 0.9351, 0.4047], ["O", 0.1344, 0.4701, 0.9202], ["O", 0.9452, 0.7525, 0.042], ["Nd", 0.2779, 0.3369, 0.6237], ["O", 0.5987, 0.2581, 0.8153], ["O", 0.9157, 0.9869, 0.5196], ["O", 0.6825, 0.5822, 0.2773], ["O", 0.4571, 0.7573, 0.0254], ["Nd", 0.6144, 0.4133, 0.202], ["O", 0.9519, 0.7484, 0.7811], ["O", 0.8675, 0.2544, 0.797], ["O", 0.1637, 0.9646, 0.5017], ["O", 0.0913, 0.2319, 0.8925], ["O", 0.3352, 0.9223, 0.1871], ["O", 0.6716, 0.7705, 0.4852], ["O", 0.423, 0.6909, 0.7859], ["O", 0.435, 0.7397, 0.2834], ["O", 0.6818, 0.2588, 0.5613], ["O", 0.4422, 0.5408, 0.5517], ["O", 0.7606, 0.3124, 0.2858], ["Nd", 0.5426, 0.1517, 0.4405], ["Nd", 0.4687, 0.3301, 0.9447], ["O", 0.4153, 0.8318, 0.5406], ["O", 0.2259, 0.4715, 0.1801], ["O", 0.4326, 0.5135, 0.9951], ["Nd", 0.3759, 0.1101, 0.1734], ["O", 0.9622, 0.2415, 0.4389], ["Nd", 0.5354, 0.6299, 0.4093], ["Nd", 0.5628, 0.4007, 0.6464], ["Nd", 0.9203, 0.1538, 0.9583], ["La", 0.3239, 0.6797, 0.6107], ["O", 0.8173, 0.7922, 0.2678], ["O", 0.2647, 0.9968, 0.9646], ["O", 0.2212, 0.1594, 0.677], ["O", 0.087, 0.9275, 0.2529], ["Nd", 0.3255, 0.0173, 0.6025], ["O", 0.3339, 0.2495, 0.0463], ["O", 0.7183, 0.9925, 0.7749], ["Nd", 0.0467, 0.0747, 0.3895], ["Nd", 0.3092, 0.3611, 0.3147], ["O", 0.1558, 0.2375, 0.244]]}, "structure_after_r2scan": {"lattice_angstrom": [[11.81, -0.684, -0.993], [-0.684, 11.641, 0.4], [-0.993, 0.4, 11.867]], "sites_fractional": [["O", 0.6593, 0.5178, 0.7677], ["O", 0.3983, 0.2586, 0.5406], ["Nd", 0.0388, 0.6472, 0.9361], ["Nd", 0.1662, 0.87, 0.111], ["Nd", 0.272, 0.8867, 0.4117], ["O", 0.2313, 0.7184, 0.9885], ["Nd", 0.8168, 0.6662, 0.4082], ["O", 0.4031, 0.4544, 0.7674], ["Nd", 0.8292, 0.1343, 0.6355], ["Nd", 0.0627, 0.5507, 0.5242], ["Nd", 0.7471, 0.189, 0.1963], ["La", 0.9006, 0.8899, 0.1475], ["O", 0.9527, 0.6917, 0.5666], ["O", 0.8638, 0.0389, 0.2481], ["Nd", 0.3556, 0.6178, 0.1436], ["Nd", 0.6289, 0.0847, 0.8831], ["Nd", 0.596, 0.6501, 0.8817], ["O", 0.1953, 0.7116, 0.495], ["O", 0.4809, 0.9813, 0.76], ["O", 0.5949, 0.2365, 0.0424], ["O", 0.2182, 0.9425, 0.751], ["Nd", 0.8001, 0.6455, 0.6903], ["Nd", 0.3689, 0.8644, 0.8872], ["O", 0.9768, 0.0266, 0.7466], ["O", 0.6988, 0.7731, 0.7625], ["La", 0.8107, 0.588, 0.134], ["O", 0.5183, 0.9693, 0.0091], ["O", 0.937, 0.531, 0.3504], ["Nd", 0.0414, 0.8944, 0.6338], ["O", 0.7074, 0.5318, 0.5225], ["O", 0.4593, 0.5022, 0.2815], ["La", 0.0057, 0.3793, 0.7945], ["Nd", 0.2191, 0.324, 0.075], ["Nd", 0.7944, 0.3795, 0.4342], ["Nd", 0.7419, 0.3824, 0.9091], ["O", 0.8681, 0.3456, 0.0953], ["Nd", 0.1643, 0.0796, 0.8734], ["O", 0.7346, 0.7492, 0.0233], ["O", 0.677, 0.0361, 0.5188], ["Nd", 0.0295, 0.3918, 0.2641], ["Nd", 0.8563, 0.9081, 0.8573], ["Nd", 0.301, 0.5596, 0.8728], ["Nd", 0.5998, 0.8253, 0.124], ["O", 0.1644, 0.4005, 0.4478], ["O", 0.6066, 0.0425, 0.2654], ["O", 0.7905, 0.0218, 0.0058], ["O", 0.894, 0.5167, 0.8434], ["O", 0.0263, 0.9828, 0.0051], ["O", 0.6552, 0.4983, 0.0203], ["O", 0.4286, 0.0038, 0.5057], ["O", 0.944, 0.3714, 0.5973], ["O", 0.1782, 0.5068, 0.6982], ["O", 0.4078, 0.2457, 0.2564], ["Nd", 0.5806, 0.8987, 0.6268], ["Nd", 0.7499, 0.9474, 0.3896], ["O", 0.1388, 0.4793, 0.9414], ["O", 0.9898, 0.7119, 0.0936], ["Nd", 0.2707, 0.3568, 0.6301], ["O", 0.5832, 0.2669, 0.799], ["O", 0.9212, 0.0114, 0.5035], ["O", 0.7039, 0.5356, 0.2732], ["O", 0.4719, 0.7006, 0.0088], ["Nd", 0.5549, 0.4028, 0.1757], ["O", 0.9594, 0.7726, 0.7924], ["O", 0.8466, 0.2465, 0.8502], ["O", 0.1743, 0.0066, 0.5066], ["O", 0.0868, 0.2382, 0.9286], ["O", 0.3195, 0.9346, 0.2365], ["O", 0.7064, 0.7764, 0.4995], ["O", 0.4133, 0.714, 0.778], ["O", 0.4861, 0.7417, 0.2467], ["O", 0.6779, 0.2675, 0.5503], ["O", 0.4296, 0.4998, 0.5164], ["O", 0.6571, 0.284, 0.3051], ["Nd", 0.5413, 0.1536, 0.4189], ["Nd", 0.4395, 0.302, 0.9013], ["O", 0.4524, 0.7656, 0.5055], ["O", 0.2147, 0.4664, 0.2091], ["O", 0.3866, 0.447, 0.0261], ["Nd", 0.4241, 0.0707, 0.1327], ["O", 0.9041, 0.2586, 0.3475], ["Nd", 0.5445, 0.6429, 0.4153], ["Nd", 0.5747, 0.3888, 0.6287], ["Nd", 0.9454, 0.1711, 0.0262], ["La", 0.35, 0.6395, 0.6051], ["O", 0.7723, 0.797, 0.2631], ["O", 0.2779, 0.9678, 0.9976], ["O", 0.2819, 0.2073, 0.758], ["O", 0.0781, 0.9255, 0.2706], ["Nd", 0.3369, 0.0713, 0.6387], ["O", 0.3197, 0.1959, 0.0061], ["O", 0.7283, 0.0195, 0.7517], ["Nd", 0.036, 0.0898, 0.3618], ["Nd", 0.3343, 0.3758, 0.3632], ["O", 0.0867, 0.2252, 0.197]]}, "run_times": ["r²SCAN and HSE06 on the channel's crystal in our DFT code (8 atoms): 8 s on 16 vCPUs (Intel Xeon).", "melt, quench and vibrations of the glass with PET-MAD, 6 runs (95 atoms): 1,257 to 1,837 s each on 4 vCPUs (AMD EPYC).", "r²SCAN relaxation of the glass in our DFT code, 6 runs (95 atoms): 198 to 1,116 s each on 16 vCPUs (Intel Xeon).", "levels of the glass in our DFT code, once with HSE06 and twice with dielectric-dependent PBE0, 6 runs (95 atoms): 333 to 996 s each on 16 vCPUs (AMD EPYC, Intel Xeon).", "melt and quench of the insulator on the channel with PET-MAD, 10 runs (265 atoms): 1,030 to 1,501 s each on 16 vCPUs (AMD EPYC).", "r²SCAN relaxation of the stack in our DFT code, 10 runs (361 atoms): 321 to 881 s each on 16 vCPUs (Intel Xeon)."]}